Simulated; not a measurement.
{"formula": "Mn2ZnC", "space_group": "P6_3/mmc", "property": "electric field gradients and quadrupole couplings", "method": {"name": "r²SCAN", "program": "dft", "known_error": "In our tests on 74 crystals, none a known magnet or with a U, 83 quadrupole couplings lay typically 10% from the measured ones, but small ones can be far off, and in four salts with nearly degenerate d orbitals Fe's Mössbauer splittings were mostly 1.6 to 3 times too large."}, "notes": ["The gradients are for atoms at rest. Vzz is the tensor's principal value of largest size. A coupling is the size of eQVzz/h, for the isotope's tabulated quadrupole moment Q (Stone, IAEA, INDC(NDS)-0833, 2021).", "The gradients are those of the magnetic state, whose order, uneven filling of the orbitals or slight distortion can give a site a gradient or an asymmetry that the structure's symmetry forbids. Where it makes a site's atoms differ, the largest is given. An NQR line leaves out the hyperfine field of that order, which would split it.", "The remaining notes are on the crystal's structure and ground state.", "r²SCAN can give a metal moments that are too large, or that the real one lacks, and can choose the wrong order."], "caution": "Some of these results are doubtful; see the notes after them.", "structure": {"cell": {"a": 2.872, "c": 12.804}, "sites": [["Mn", "4f", "1/3", "2/3", 0.5842], ["Zn", "2c", "1/3", "2/3", 0.25], ["C", "2a", 0, 0, 0]], "relaxed_in": "r²SCAN", "starting_structure": "a calculated one, made by putting other elements into a structure from the Materials Project or the Crystallography Open Database and relaxing it with the learned potential PET-OMat"}, "values": {"sites": {"Mn": {"Vzz_1e21_V_per_m2": 0.72, "asymmetry": 0.0, "Vzz_axis": "along c", "isotope": "55Mn", "quadrupole_coupling_size_MHz": 5.73, "highest_NQR_line_MHz": 1.72}, "Zn": {"Vzz_1e21_V_per_m2": -6.79, "asymmetry": 0.0, "isotope": "67Zn", "quadrupole_coupling_size_MHz": 20.0, "highest_NQR_line_MHz": 6.01}, "C": {"Vzz_1e21_V_per_m2": 0.42, "asymmetry": 0.0}}}, "ground_state": {"method": "r²SCAN", "program": "dft", "energy_above_hull_meV_per_atom": 20, "magnetic_order": "antiferromagnetic", "kind_of_order_is_decided_in_this_method": false}, "notes_on_the_results": {"notes": ["By Löwdin's projections, Mn's d orbitals hold 5.77 electrons, and dxy + dx²−y² − (dxz + dyz)/2 − dz² is 0.00, with z along the axis of Vzz. These counts move charge from anions to cations, so they compare only between sites with like neighbours, and to about 0.03 electron. A positive imbalance makes Vzz more positive, but uneven p orbitals, which aren't counted, often outweigh it.", "At Zn and C, a coarser mesh of k-points may change the gradient by up to a quarter, or by 0.04 × 10²¹ V/m² where it is small.", "The remaining notes are on the crystal's structure and ground state.", "The magnetic order is undecided, since the lowest states are too close to rank with confidence."]}, "run_times": {"this_property": ["r²SCAN single point with electric field gradients, 2 runs (8 atoms, spin-polarised): 28 s (2,420 k-points) and 56 s (5,488 k-points) on 16 vCPUs (AMD EPYC).", "r²SCAN single point (8 atoms, 1,156 k-points, spin-polarised): 20 s on 16 vCPUs (AMD EPYC).", "Together these used 28 vCPU-minutes."]}}